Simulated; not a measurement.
{"film": "amorphous In–Ga–Zn oxide (In:Ga:Zn = 1:1:2)", "defect": "one H in an oxygen vacancy", "series": "Single H atoms in oxygen vacancies in amorphous In–Ga–Zn oxide (In:Ga:Zn = 1:1:2), from site to site", "method": "Plane-wave PAW DFT in our DFT code, at the one k-point (¼, ¼, ¼) and at the film's own fixed lattice. r²SCAN found the structures, with the middle of a smooth cutoff at 330 eV in the searches and then at 540 eV. HSE06, DD-PBE0 and HISS are single points at those structures, at 510 eV. DD-PBE0 has 1/ε∞ = 0.28 of exact exchange, by the film's calculated ε∞, and HISS is a double range-separated hybrid. An even number of electrons was relaxed without spin, and then tested for a lower magnetic state in r²SCAN, but in the hybrids only at saddles with a narrow gap. \"HSE06, relaxed\" is no single point, but has each structure converged again in HSE06. At each charge DFT relaxed starting structures about the site, and for a full shell that stayed there a learned potential proposed more. The lowest form at the site was taken, which needn't be the lowest in the cell. Where hops were searched, it then settled, step by step, into any lower minimum that it reaches with its electrons kept, either over less than 0.2 eV or, if that minimum is no hop away, by a way no higher than its lowest hop. Values are for the settled form unless they say otherwise. Only forms with the H on metal were searched, and a hydroxyl beside trapped electrons may lie lower. Further electrons count as the defect's if a metal within 4.2 Å of the H has a good share of them, so their trap may be a new bond beside it. Some starts at −1 moved metals or an O by 1 to 3 Å to make room for one, and how fast such a form arises is unknown. The learned potential followed up only the first round of those starts, and only where that gave a new or lower form. A formation energy has the Fermi level at the conduction edge, counts O from ½O₂ and H from ½H₂ at rest, and has Kumagai and Oba's correction for a charge's images. A level (q/q′) is the Fermi level at which those charges tie. Levels are counted from the same method's conduction edge in the perfect cell, with its atoms at rest, so a negative one is in the gap and a positive one in the band. That edge is at Γ, from a 2×2×2 mesh. Electrons that spread over more than a quarter of the atoms are the band's, and give no value. Atoms' shares and charges, lengths and harmonic wavenumbers are r²SCAN's. A free energy adds the ideal gas and three modes for each atom that comes or goes, and no other change in the film's vibrations or edges. To see whether the glass itself had relaxed, each full shell's form was undone, with any missing O put back in the best of up to 25 holes. A form one hop away wasn't, and may include such a gain. It's the end of one of the lowest few hops, and others may end lower. In, Ga and Zn count as bonded to O within 2.65, 2.35 and 2.5 Å, and to H within 2.45, 2.2 and 2.25. A bond to O is broken or made if it passes that by 0.15 Å on both sides. Coordinates are in Å from the O, the vacant site, the H or the middle of two H.", "film's_making": "The film is modelled by 8 cubic, periodic and stoichiometric cells of 162 atoms, with no surface and no hydrogen of their own. A learned potential cooled each from a melt, at 30 K/ps from 1,900 to 700 K, at no pressure. Most compositions were cooled more slowly, but those like this one then tend to crystallise. r²SCAN relaxed the cells to zero pressure, though a cube keeps a shear stress of about 1 GPa, and aged them: it put a vacancy (neutral, and +2) or a proton at each O, or a hydride beside each metal atom, relaxed, undid that and relaxed again, and kept any form that was over 0.04 eV lower with no O–O or metal–metal bond. A wider search can still find lower ones. A sputtered or ALD film isn't made so, and its structure may differ.", "known_errors": "At 34 sites r²SCAN's search was repeated with twice the effort and another seed. Of their 60 forms, 49 kept their energy within 0.05 eV. Seven came out lower, by up to 0.4 eV (about 30% of r²SCAN's gap), and four higher, by up to 0.75. Forms in five compositions were relaxed again in cells eight times as large, in r²SCAN at the lower cutoff and with no new search. Some bare vacancies then gave their electrons to the band, and fell by 0.4 to 1.5 eV (30% of r²SCAN's gap or more), so the small cell can hold forms that a film wouldn't. They were all three neutral ones whose filled level lay within 0.3 eV of the conduction edge, three of 13 from there to 0.7, and seven of nine at +1 within 0.6, but none of 13 deeper forms. With electrons kept at the defect, 39 levels moved by 0.05 eV (root mean square; 4% of that gap), and 81 formation energies by 0.06, but 20 others, in which more than five atoms move over 0.5 Å, by 0.18 (15%). At the same structures, 16 r²SCAN levels differed in VASP by 0.04 eV, and 40 formation energies by 0.07 (root mean squares; 3 and 5% of the gap). From each method's conduction edge, 29 levels lay on average 0.57 eV higher in r²SCAN than in the RPA with G₀W₀'s edge, and 0.40 higher in HSE06 (19 and 14% of G₀W₀'s gap). DD-PBE0's and HISS's differed from the RPA's by 2 and 5% of it (root mean squares), though their gaps are 17% wider. Those tests were made before starts that rearrange the film were added at −1. With about twice the starts, that form's energy then stayed within 0.05 eV at 11 of 16 sites, fell at two, by up to 0.7 eV (about half of r²SCAN's gap), and rose at three, by up to 0.5. In cells eight times as large, 20 forms with two electrons trapped beside one H were relaxed again too. Five of the nine whose filled level lay over r²SCAN's conduction edge or within 0.3 eV of it gave them to the band, but none of 11 deeper ones. With their electrons kept, their levels moved by 0.05 eV (root mean square; 3% of r²SCAN's gap). ", "lab_check": "We found no measured thermodynamic level or formation energy of this defect in an amorphous film, so those and their trends with composition are unchecked. In crystalline ZnO, r²SCAN makes H on an O site a shallow donor, as is observed. Five of hydrogen's harmonic wavenumbers in crystalline ZnO and In₂O₃ were 5.3% from measured ones in r²SCAN (root mean square, with the stretches' anharmonicity taken out), which just misses our bar of 5%. This defect's two were 8% low and 5% high. HSE06's gap of amorphous InGaZnO₄ is 21% under measured ones, and DD-PBE0's and HISS's are 8 to 9% over.", "cell": {"atoms": "In18 Ga18 Zn36 O90", "side_Å": 12.8, "film's_density_g/cm³": 5.67}, "site": "cell 6, site 156 (Ga2Zn), an O that was chosen at random, apart from its cell's others", "that_O_in_the_perfect_film": {"its_metals_(and_how_many_O_each_has)": "Ga at 1.84 Å (4 O), Ga at 1.88 Å (4 O), Zn at 1.97 Å (4 O)", "Bader_charge_e": -1.29, "electron's_potential_energy_over_the_mean_at_O_eV": 0.06, "atoms_within_3.5_Å_xyz": "O 0.00 0.00 0.00; Ga 1.04 1.02 1.13; Ga -1.30 -1.07 0.85; Zn -0.56 1.10 -1.53; O -1.99 1.95 -0.23; O 2.77 0.60 0.55; O -2.70 -1.04 -0.36; O 0.52 0.47 2.84; O -0.54 -2.76 0.96; O 0.50 2.84 0.96; O 2.14 -2.33 0.27; Zn 0.66 -3.10 -0.71; O -2.22 -0.53 2.34; Ga -3.09 0.68 -0.97; O -0.23 -2.43 -2.28; O -2.14 0.65 -2.56; Zn 3.23 -0.99 -0.61; O 0.39 2.59 -2.26"}, "cell's_gap_eV": {"r²SCAN": 1.37, "HSE06": 2.51, "DD-PBE0": 3.5, "HISS": 3.43, "HSE06, relaxed": 2.55}, "calculated_static_permittivity_in_the_correction": 11.5, "charges": [{"charge": "+1", "starting_structures": "28", "hydrogen_is": "H on metal", "hydrogen": [{"nearest_O_Å": 2.6, "its_metals": "Ga at 1.70 Å (3 O), Ga at 1.76 Å (3 O)", "Bader_charge_e": -0.46}], "from_the_chosen_site_Å": 0.5, "film's_change": {"furthest_move": "Zn by 1.77 Å", "move_over_0.5_Å": "2 Zn and 1 O", "bonds_broken": "1 Zn–O", "bonds_made": "2 Zn–O"}, "atoms_within_3.5_Å_xyz": "H 0.00 0.00 0.00; Ga 1.11 1.04 0.75; Ga -1.16 -1.17 0.63; O 0.64 0.49 2.47; O -2.40 -1.06 -0.73; O 2.77 0.58 0.10; O -1.80 2.09 -0.74; O -0.30 -2.78 0.64; O -2.12 -0.54 2.03; O 0.64 2.86 0.61; Ga -2.81 0.62 -1.32; O 2.26 -2.26 -0.19; Zn 0.85 -3.12 -1.16", "H's_wavenumbers_cm⁻¹": [1549, 972, 673], "formation_energy_eV": {"r²SCAN": 3.26, "HSE06": 3.37, "DD-PBE0": 3.81, "HISS": 3.97, "HSE06, relaxed": 3.4}, "of_which_the_images'_correction_in_r²SCAN_eV": 0.11, "to_add_for_a_free_energy_eV": {"for its O, against 0.2 bar of O₂": {"100 °C": -0.4}, "for its H, against 0.05 bar of H₂": {"100 °C": 0.31}, "note": "Those two gases can't be in equilibrium together. In H₂, water sets a far lower potential for O, which wasn't calculated."}}, {"charge": "0", "starting_structures": "12, of which 6 gave electrons to the conduction band", "hydrogen_is": "H on metal", "hydrogen": [{"nearest_O_Å": 2.484, "its_metals": "Ga at 1.61 Å (3 O), Ga at 1.79 Å (4 O)", "Bader_charge_e": -0.46}], "trapped_electrons": {"of_the_highest_filled_level": "In with 4 O has 27% (and gains 0.46 e), Zn with 3 O has 10% (and gains 0.14 e)", "closest_of_those_metals": "In–Zn at 2.80 Å, against 2.97 in the perfect film"}, "from_the_chosen_site_Å": 0.8, "film's_change": {"furthest_move": "O by 1.97 Å", "move_over_0.5_Å": "2 O, 1 Ga and 1 Zn", "bonds_broken": "1 In–O and 2 Zn–O", "bonds_made": "2 Ga–O and 2 Zn–O"}, "trapped_electrons'_Kohn–Sham_level_eV": {"r²SCAN": -0.19, "HSE06": -0.74, "DD-PBE0": -1.61, "HISS": -1.25, "HSE06, relaxed": -0.75}, "formation_energy_eV": {"r²SCAN": 4.24, "HSE06": 4.17, "DD-PBE0": 4.24, "HISS": 4.61, "HSE06, relaxed": 4.17}}, {"charge": "−1", "starting_structures": "102, of which 51 gave electrons to the conduction band, 2 trapped their charge elsewhere in the film and 3 went to another place or bonding", "hydrogen_is": "H on metal", "hydrogen": [{"nearest_O_Å": 2.524, "its_metals": "Ga at 1.64 Å (3 O), Ga at 1.78 Å (4 O)", "Bader_charge_e": -0.46}], "trapped_electrons": {"of_the_highest_filled_level": "Ga with 3 O has 25% (and gains 0.78 e), Zn with 3 O has 20% (and gains 0.39 e)", "closest_of_those_metals": "Ga–Zn at 2.36 Å, against 3.31 in the perfect film"}, "from_the_chosen_site_Å": 0.52, "film's_change": {"furthest_move": "O by 1.66 Å", "move_over_0.5_Å": "3 O and 1 Zn", "bonds_broken": "1 Ga–O and 1 Zn–O", "bonds_made": "1 Ga–O and 1 Zn–O"}, "atoms_within_3.5_Å_xyz": "H 0.00 0.00 0.00; Ga -1.20 -0.96 0.59; Ga 0.99 1.39 0.50; O 0.59 0.73 2.34; O 0.92 2.05 -1.34; O -0.39 -2.63 0.60; O -2.48 -0.86 -0.75; O -1.87 2.05 -0.20; O 2.73 0.67 0.23; O -2.16 -0.46 2.06; Ga -2.69 0.92 -1.33; O 2.24 -2.20 -0.26; Zn 0.73 -2.98 -1.17; O 0.45 3.17 0.96; Zn -1.20 0.77 3.17; O -0.14 -2.19 -2.71", "H's_wavenumbers_cm⁻¹": [1710, 925, 695], "trapped_electrons'_Kohn–Sham_level_eV": {"r²SCAN": -0.16, "HSE06": -0.74, "DD-PBE0": -1.62, "HISS": -1.24, "HSE06, relaxed": -0.81}, "formation_energy_eV": {"r²SCAN": 4.39, "HSE06": 4.12, "DD-PBE0": 3.78, "HISS": 4.2, "HSE06, relaxed": 4.08}, "of_which_the_images'_correction_in_r²SCAN_eV": 0.12, "to_add_for_a_free_energy_eV": {"for its O, against 0.2 bar of O₂": {"100 °C": -0.4}, "for its H, against 0.05 bar of H₂": {"100 °C": 0.32}, "note": "Those two gases can't be in equilibrium together. In H₂, water sets a far lower potential for O, which wasn't calculated."}}], "level_(+1/−1)_from_the_conduction_edge_eV": {"r²SCAN": 0.57, "HSE06": 0.38, "DD-PBE0": -0.02, "HISS": 0.11, "HSE06, relaxed": 0.34}, "stable_charge_at_the_conduction_edge,_before_any_hop": {"r²SCAN": "+1", "HSE06": "+1", "DD-PBE0": "−1", "HISS": "+1", "HSE06, relaxed": "+1"}, "those_methods_agree_on_it": false, "formation_energy_of_this_site's_vacancy_with_no_H,_before_any_settling_elsewhere,_by_charge_eV": {"+2": {"r²SCAN": 3.11, "HSE06": 3.23, "DD-PBE0": 4.12, "HISS": 4.29, "HSE06, relaxed": 3.29}, "0": {"r²SCAN": 4.03, "HSE06": 3.99, "DD-PBE0": 4.07, "HISS": 4.5, "HSE06, relaxed": 3.99}}, "energy_of_filling_it_from_H₂,_for_each_H,_with_electrons_at_the_conduction_edge_eV": {"from charge 0 to +1": {"r²SCAN": -0.78, "HSE06": -0.62, "DD-PBE0": -0.26, "HISS": -0.53, "HSE06, relaxed": -0.59}, "from charge +2 to +1": {"r²SCAN": 0.14, "HSE06": 0.13, "DD-PBE0": -0.31, "HISS": -0.32, "HSE06, relaxed": 0.12}}, "notes": ["At charge +1, the film doesn't go back once the defect is undone, but in r²SCAN stays 0.52 eV over where it began.", "At charge 0, in r²SCAN, the highest filled level lies over the conduction edge or within 0.6 eV of it, so in a larger cell the band may take its electrons.", "At charge −1, in r²SCAN, the highest filled level lies over the conduction edge or within 0.3 eV of it, so in a larger cell the band may take its electrons.", "At charge −1, the film doesn't go back once the defect is undone, but in r²SCAN stays 0.06 eV over where it began."], "note_on_the_runs": "A run of rough relaxations has up to four, with the time of all and the steps of the longest.", "run_times": ["rough r²SCAN relaxations of a search, in our DFT code, 27 runs (162 atoms): 79 to 589 s each on 8 vCPUs (AMD EPYC, Intel Xeon).", "relaxations with a learned potential, and not DFT, 2 runs (162 atoms): 5 s each on one shared H100.", "rough r²SCAN relaxations of a search, in our DFT code, 58 runs (162 atoms): 132 to 2,366 s each on 4 vCPUs (AMD EPYC, AMD EPYC 9755, Intel Xeon).", "r²SCAN relaxation and single point, in our DFT code, 6 runs (162 atoms): 195 to 517 s each on 8 vCPUs (AMD EPYC, AMD EPYC 9755, Intel Xeon).", "single points in HSE06, DD-PBE0, HISS, with the search for lower states, in our DFT code (162 atoms): 1,026 s on 16 vCPUs (AMD EPYC).", "HSE06 relaxation and single point, in our DFT code (162 atoms): 485 s on 16 vCPUs (AMD EPYC).", "single points in HSE06, DD-PBE0, HISS, with the search for lower states, in our DFT code, 2 runs (162 atoms): 47 to 51 s each on one H200.", "HSE06 relaxation and single point, in our DFT code, 2 runs (162 atoms): 20 to 26 s each on one H200.", "r²SCAN force constants by finite differences, in our DFT code, 3 runs (162 atoms): 236 to 279 s each on 8 vCPUs (AMD EPYC, AMD EPYC 9755, Intel Xeon).", "single points in HSE06, DD-PBE0, HISS, with the search for lower states, in our DFT code, 2 runs (162 atoms): 43 to 132 s each on one H100.", "HSE06 relaxation and single point, in our DFT code, 2 runs (162 atoms): 23 to 57 s each on one H100.", "the molecule O₂ in each method, in our DFT code (2 atoms): 54 s on one H200.", "the molecule H₂ in each method, in our DFT code (2 atoms): 43 s on one H200.", "r²SCAN relaxation and single point, in our DFT code (162 atoms): 12 s on one H200.", "single points in r²SCAN, HSE06, DD-PBE0, HISS, with the search for lower states, in our DFT code (162 atoms): 113 s on one H200.", "single points in HSE06, with the search for lower states, in our DFT code (162 atoms): 34 s on one H200."]}